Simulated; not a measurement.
{"formula": "MgCdGe2As4", "space_group": "I-4", "property": "point defect", "of": {"defect": "As vacancy"}, "method": {"name": "HSE06 supercell at one k-point, with the atoms held where r²SCAN+rVV10 left them after a search in PBEsol, and corrected for its size", "program": "VASP 6.6.1, with our DFT code for the band gap and the permittivities, our DFT code for the step to the valence-band top, and pydefect 0.10.1 for the correction", "known_error": "Seven anion vacancies' levels were 0.5 eV from measured ones on average. Any check of this hybrid's levels against measurement, here or in the notes, used r²SCAN's step from the supercell's highest filled level to the valence-band top. None was repeated with the hybrid's own step, which is used here. That step is calculated in our DFT code, and is taken to be the same in VASP."}, "notes": ["Charges from +3 to −3 were calculated, in a supercell of 48 atoms whose images lie 10.9 Å apart. There, at one mean-value k-point, away from Γ, VASP relaxed 19 defect structures with PBEsol, and then, with r²SCAN+rVV10, the best at each charge that the defect held. A relaxation stops, often at its first step in the second functional, once it is predicted to gain under 4 meV more in the first or 8 meV in the second, and that gain is counted. One that runs out of steps may have up to 50 meV left. The size correction (after Kumagai and Oba) uses a static permittivity of 13.7 to 13.9 by axis."], "caution": "Some of these results are doubtful; see the notes after them.", "values": {"host_band_gap_eV": 1.11, "stable_charges": [1, 0, -1], "transition_levels": [{"charges": "+1/0", "above_valence_band_eV": 0.36, "below_conduction_band_eV": 0.75}, {"charges": "0/-1", "above_valence_band_eV": 0.41, "below_conduction_band_eV": 0.7}]}, "structure": {"cell": {"a": 5.949, "c": 11.142}, "sites": [["Mg", "2a", 0, 0, 0], ["Cd", "2c", 0, 0.5, 0.25], ["Ge", "2b", 0, 0, 0.5], ["Ge", "2d", 0, 0.5, 0.75], ["As", "8g", 0.2232, 0.2532, 0.6232]], "relaxed_in": "r²SCAN+rVV10", "starting_structure": "a calculated one from the Open Quantum Materials Database"}, "ground_state": {"method": "r²SCAN+rVV10", "program": "our DFT code", "energy_above_hull_meV_per_atom": 6, "magnetic_order": "none"}, "notes_on_the_results": {"notes": ["VASP then ran HSE06 on five of the defect's structures and on the perfect cell, with the atoms held. Those are the states that were stable in r²SCAN or might become so, and the hybrid hasn't tested any other charge. The valence-band top is the perfect cell's highest level, moved by HSE06's own step from its k-point to the true top, and the gap of 1.1 eV is HSE06's by our DFT code. The step from the perfect cell's highest filled level to the valence-band top is 0.38 eV, by two HSE06 runs in our DFT code on r²SCAN+rVV10's structures: the perfect supercell at its one k-point, and the crystal's own cell on a k-mesh. Having only one k-point shifts that level, usually downwards through the exact exchange, and counting the step from it cancels that error.", "As the Fermi level rises through the gap, the defect's charge goes from +1 to 0, then −1. (+1/0) lies 0.36 eV above the valence-band top and 0.75 eV below the conduction-band bottom. (0/−1) lies 0.41 eV above the valence-band top and 0.70 eV below the conduction-band bottom.", "Counting from the valence-band top, the study from r²SCAN+rVV10's energies, in the same gap, has (+1/0) at 0.25 eV; (0/−1) at 0.39 eV.", "At a charge of +1, its 2 nearest Ge (at first 2.43 Å away) move by up to 0.3 Å outwards and 0.4 Å inwards, its nearest Mg (at first 2.60 Å away) moves about 0.15 Å inwards, and its nearest Cd (at first 2.64 Å away) moves about 0.25 Å outwards. At a charge of 0, with one unpaired electron and 67% of the atoms' spin on two Ge and three As, its 2 nearest Ge (at first 2.43 Å away) move about 0.3 Å inwards, its nearest Mg (at first 2.60 Å away) moves about 0.55 Å inwards, and its nearest Cd (at first 2.64 Å away) moves about 0.25 Å outwards. At a charge of −1, its 2 nearest Ge (at first 2.43 Å away) move about 0.35 Å inwards, its nearest Mg (at first 2.60 Å away) moves about 0.8 Å inwards, and its nearest Cd (at first 2.64 Å away) moves about 0.25 Å outwards.", "The charge 0 is stable by only 0.02 eV, which is within this method's error, so it may not be stable at all.", "The remaining notes are on the crystal's structure and ground state.", "At its size, the gap in r²SCAN+rVV10 is typically 20 to 40% too narrow, by our tests, and can be under half the real one."]}, "run_times": {"this_property": ["Our DFT code, r²SCAN single point, 2 runs (8 atoms): 10 s (4×4×4 k-mesh) and 13 s (200 k-points) on 4 vCPUs.", "Our DFT code, r²SCAN single point with band energies, 3 runs (8 atoms): from 9 s (128 k-points, bands at 3 k-points) to 23 s (128 k-points, bands at 97 k-points) on 4 vCPUs, summing to 45 s.", "Our DFT code, HSE06 single point with band energies (8 atoms, 75 k-points, bands at 2 k-points): 60 s on 16 vCPUs (AMD EPYC).", "Our DFT code, r²SCAN DFPT Γ-point phonons, permittivity and Born charges with their ground state (8 atoms, 200 k-points, further k-points of its own for the field's response): 2.7 min on 16 vCPUs (AMD EPYC).", "pydefect, finite-size charge corrections, 26 runs: 2 to 3 s each on 4 vCPUs (Intel Xeon), summing to 56 s.", "Our DFT code, HSE06 single point of the perfect supercell for the step to the valence-band top (48 atoms, 1 k-point): 25 s on 16 vCPUs (Intel Xeon).", "Our DFT code, HSE06 single point with band edges for the step to the valence-band top (8 atoms, 125 k-points): 24 s on 16 vCPUs (Intel Xeon).", "Its runs, timed or not, include those on the perfect crystal, and the semilocal search for the defect's structures."]}}